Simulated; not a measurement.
{"formula": "Sr2PtAs2", "space_group": "C2/m", "property": "plasma frequency and Fermi velocity", "method": {"name": "r²SCAN+rVV10", "program": "The DFT code and BoltzTraP2 26.3.1", "known_error": "In our tests on 28 metals, its plasma frequencies missed the measured ones by 13% in the median and were mostly too high, most of all in the magnets Fe and FeSn, at 1.7 and 2.6 times the measured."}, "notes": ["BoltzTraP2 interpolated the bands from 4669 irreducible k-points. The sums over the Fermi surface are at 300 K, without spin–orbit coupling. The plasma frequency is Drude's, unscreened. All electrons are taken to have one mean free path λ, which isn't calculated. Correlations that make electrons heavier are left out."], "structure": {"cell": {"a": 11.553, "b": 4.211, "c": 11.179, "beta": 110.49}, "sites": [["Sr", "4i", 0.0831, 0, 0.3991], ["Sr", "4i", 0.3046, 0, 0.8574], ["Pt", "4i", 0.4265, 0, 0.1827], ["As", "4i", 0.0465, 0, 0.914], ["As", "4i", 0.3405, 0, 0.3571]], "relaxed_in": "r²SCAN+rVV10", "starting_structure": "a calculated one from the Alexandria database"}, "values": {"plasma_frequency_eV": 2.57, "rms_fermi_velocity_1e5_m_per_s": 4.38, "resistivity_times_mean_free_path_1e-16_ohm_m2": 36.5, "lowest_plasma_frequency_eV": 0.79, "highest_plasma_frequency_eV": 4.0, "resistivity_times_mean_free_path_along_best_axis_1e-16_ohm_m2": 17.3, "resistivity_times_mean_free_path_along_worst_axis_1e-16_ohm_m2": 301}, "ground_state": {"method": "r²SCAN+rVV10", "program": "dft", "energy_above_hull_meV_per_atom": 44, "magnetic_order": "none"}, "notes_on_the_results": {"notes": ["The plasma frequency is 4.00 eV along b, 1.80 at 7° from a and 0.79 at 7° from the normal to the ab plane, with a root mean square of 2.57. On their own k-mesh, these sums have 0.34 states per eV and atom at the Fermi level.", "The resistivity times λ is 17.3 × 10⁻¹⁶ Ω m² along b, 47.2 at 4° from a and 301 at 4° from the normal to the ab plane, with a harmonic mean of 36.5."]}, "run_times": {"this_property": ["r²SCAN+rVV10 single point with band energies, 11 runs (10 atoms, 180 k-points): from 13 s (bands at 82 k-points) to 80 s (bands at 1,748 k-points) on 16 vCPUs (AMD EPYC), summing to 6.7 min.", "BoltzTraP2, band interpolation and Boltzmann transport, 4 runs (10 atoms, 4 bands): from 3 s (82 irreducible k-points) to 10 s (1,748 irreducible k-points) on 4 vCPUs (AMD EPYC), summing to 19 s.", "BoltzTraP2, band interpolation and Boltzmann transport (10 atoms, 4 bands, 4,669 irreducible k-points): 48 s on 32 vCPUs (AMD EPYC).", "Together these used 2.2 vCPU-hours."]}}